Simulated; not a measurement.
{"formula": "AuCr2Se4", "space_group": "Fd-3m", "property": "band gap", "method": {"name": "HSE06, without phonons or spin–orbit coupling", "program": "dft", "known_error": "In our tests HSE06 left no gap in two magnets that are measured to have one of about 1 eV or more."}, "notes": ["The calculation keeps the crystal's symmetry, so it could miss a gap that needs orbitals or charges to order, or atoms to pair.", "The remaining notes are on the crystal's structure and ground state.", "Without a U, r²SCAN can turn an insulating sulfide or selenide with moments into a metal, as r²SCAN did GaV₄S₈ in our tests, though most such metals had no gap in HSE06 either.", "r²SCAN can give a metal moments that are too large, or that the real one lacks, and can choose the wrong order."], "structure": {"origin_choice": 2, "cell": {"a": 10.631}, "sites": [["Au", "8a", 0.125, 0.125, 0.125], ["Cr", "16d", 0.5, 0.5, 0.5], ["Se", "32e", 0.2627, 0.2627, 0.2627]], "relaxed_in": "r²SCAN", "starting_structure": "a calculated one from the Open Quantum Materials Database"}, "values": {"band_gap_eV": 0.0}, "ground_state": {"method": "r²SCAN", "program": "dft", "energy_above_hull_meV_per_atom": 25, "band_gap_eV": 0.0, "band_gap_with_spin_orbit_eV": 0.0, "magnetic_order": "ferromagnetic"}, "notes_on_the_results": {"notes": ["Neither spin has a gap at the Fermi level in HSE06."]}, "run_times": {"this_property": ["HSE06 single point with band energies (14 atoms, 4×4×4 k-mesh, bands at 2 k-points, spin-polarised): 2.9 min on 16 vCPUs (AMD EPYC).", "HSE06 single point with band energies (14 atoms, 4×4×4 k-mesh, bands at 2 k-points, spin-polarised): 2.4 min on 32 vCPUs (AMD EPYC).", "PBEsol+U single point, 6 runs (14 atoms, 2×2×2 k-mesh, spin-polarised): 7 to 14 s each on 4 vCPUs (AMD EPYC), summing to 65 s.", "PBEsol+U search for the lowest filling of the orbitals (14 atoms, 2×2×2 k-mesh, spin-polarised, light settings): 6 s on 4 vCPUs (AMD EPYC).", "Together these used 2.1 vCPU-hours."]}}